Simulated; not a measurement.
{"formula": "AgGaGeSe4", "space_group": "I-4", "property": "second-order optical susceptibility", "method": {"name": "r²SCAN perturbation theory to third order, for the electrons at low frequency with the ions held, on the structure from r²SCAN+rVV10", "program": "The DFT code, with our own scripts for the figures over directions", "known_error": "In our tests on 17 crystals with gaps over 1.5 eV in r²SCAN, a main entry was typically 15% from the one measured with infrared light and at worst 3 times it, in NaNO₂, and small entries were far rougher."}, "notes": ["The response has local fields but no excitons, and keeps r²SCAN's own gap, which is about 1.7 eV on its k-mesh, though a mesh can miss the band edges.", "d is half of χ⁽²⁾, in Voigt's notation with x, y and z along a, b and c. Symmetry, and Kleinman's at low frequency, gives the entries that aren't listed, and all change sign in the inverted crystal.", "A powder's d is Kurtz and Perry's root mean square over orientations, which ignores phase matching. The largest d is a size, without its sign.", "Miller's ratio is the powder's d over the cube of the mean linear susceptibility.", "The remaining notes are on the crystal's structure and ground state.", "r²SCAN+rVV10 puts Cu's and Ag's filled d levels too high, so such a compound's gap is typically 0.6 to 1.1 eV too narrow, and can close."], "caution": "The crystal's structure or ground state is in some doubt; see the notes after the results.", "values": {"powder_d_pm_per_V": 40.9, "largest_d_with_pump_and_harmonic_polarised_alike_pm_per_V": 55.9, "light_polarised_for_that_d": "at θ = 55° from z and φ = −41° from x", "d_pm_per_V": {"d14": -48.0, "d31": 6.55}, "refractive_indices_for_light_polarised": {"across c": 2.684, "along c": 2.707}, "miller_ratio_pm_per_V": 0.168}, "structure": {"cell": {"a": 5.887, "c": 10.25}, "sites": [["Ag", "2a", 0, 0, 0], ["Ga", "2b", 0, 0, 0.5], ["Ge", "2c", 0, 0.5, 0.25], ["Se", "8g", 0.2343, 0.2349, 0.3615]], "relaxed_in": "r²SCAN+rVV10", "starting_structure": "a calculated one from the Alexandria database"}, "ground_state": {"method": "r²SCAN+rVV10", "program": "dft", "energy_above_hull_meV_per_atom": 8, "magnetic_order": "none"}, "notes_on_the_results": {"notes": ["The remaining notes are on the crystal's structure and ground state.", "The crystal lies 8 meV per atom above another structure of this formula, one from our own calculations in space group I-4 too but with its atoms arranged differently."]}, "run_times": {"this_property": ["r²SCAN DFPT Raman tensors and χ⁽²⁾ with their ground state (7 atoms, 4×4×4 k-mesh, 6×6×6 k-mesh for the density and further k-points of its own for the field's response): 4.2 min on 16 vCPUs (AMD EPYC)."]}}